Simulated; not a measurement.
{"formula": "BaPu(PO4)2", "space_group": "C2/m", "property": "orbital make-up of the electronic states", "method": {"name": "r²SCAN+U (U = 1 eV on Pu), with Löwdin's projections of the states", "program": "dft", "known_error": "We haven't tested it with a U on an f shell, and without a U another choice of orbitals often changes a share by 10 to 60% of itself, and typically moves a centre by 0.1 eV, or by 0.3 for an early metal's d and 0.7 for a metal's p."}, "notes": ["The DFT code projects the states on free atoms' orbitals, made orthogonal by Löwdin's method, and our own script averages over energy, so counts and shares are approximate.", "A shell's centre is the mean energy of the middle 80% of its filled states, over all its element's atoms, and its marks are the means around their 10% and 90% points. Its count includes its share of the bonds, so a formally empty shell has one too.", "What a shell has below the lowest energy that is counted, as in the 2s bands of N, O and F, is left out, so its count can be short.", "Energies are from the valence-band top, and states are counted down to −12 eV, or −17 for Ba 5p. A shell may have gaps between its marks, so its centre is a mean and needn't be a level. Weight in a distant band can pull a mark far out, and the centre too.", "The U lowers the filled states of the shell that it acts on and raises the empty ones, so these figures depend on its size.", "In reality the 5f states of Pu are much changed by spin–orbit coupling and by correlation, which are left out, so their figures are only a rough guide.", "The shares of the highest filled and the lowest empty state are means over any states that are degenerate with them. Those within 0.3 eV can differ, since a flatter band nearby can outweigh that state.", "The rest of the states lies in shells that aren't named, such as most elements' outer s, or in no orbital, as between the atoms. Most metals' empty p shells aren't projected on, so their neighbours' counts and shares take in part of that weight.", "The empty d shell of Ba is projected on for the shares, and not for the counts.", "The d shells of Ba and Pu are wide enough to take in part of the neighbours' states, so their weight in the filled states can be too high.", "These states are calculated without spin–orbit coupling, which would split Ba 5p.", "The remaining notes are on the crystal's structure and ground state.", "r²SCAN+U can choose the wrong magnetic order, or give one to a crystal that really has none."], "caution": "The crystal's structure or ground state is in some doubt; see the notes after the results.", "values": {"filled_shells": {"Ba 5p": {"electrons_per_atom": 6.0, "centre_eV": -10.31, "lower_mark_eV": -10.4, "upper_mark_eV": -9.3}, "Pu 6d": {"electrons_per_atom": 1.3, "centre_eV": -4.1, "lower_mark_eV": -7.2, "upper_mark_eV": -1.6}, "Pu 5f": {"electrons_per_atom": 4.7, "centre_eV": -1.46, "lower_mark_eV": -3.4, "upper_mark_eV": -0.3}, "P 3p": {"electrons_per_atom": 1.0, "centre_eV": -4.97, "lower_mark_eV": -5.9, "upper_mark_eV": -2.8}, "O 2p": {"electrons_per_atom": 5.0, "centre_eV": -2.72, "lower_mark_eV": -6.0, "upper_mark_eV": -0.6}}, "shares_within_0.3_eV_of_the_valence_band_top_percent": {"O 2p": 65, "Pu 5f": 31, "the rest": 2}, "shares_within_0.3_eV_of_the_conduction_band_bottom_percent": {"Pu 5f": 95, "O 2p": 3, "the rest": 1}, "shares_of_the_highest_filled_state_percent": {"O 2p": 64, "Pu 5f": 33, "the rest": 3}, "shares_of_the_lowest_empty_state_percent": {"Pu 5f": 97, "O 2p": 2, "the rest": 1}, "other_spins_edge_below_the_valence_band_top_eV": 0.34, "other_spins_edge_above_the_conduction_band_bottom_eV": 0.94, "top_and_bottom_have_opposite_spins": false}, "structure": {"cell": {"a": 8.264, "b": 5.374, "c": 8.312, "beta": 93.25}, "sites": [["Ba", "2a", 0, 0, 0], ["Pu", "2c", 0, 0, 0.5], ["P", "4i", 0.3812, 0, 0.7292], ["O", "4i", 0.2579, 0, 0.582], ["O", "4i", 0.3107, 0, 0.8928], ["O", "8j", 0.0124, 0.2645, 0.289]], "relaxed_in": "r²SCAN+U (U = 1 eV on Pu)", "starting_structure": "a calculated one from the Open Quantum Materials Database"}, "ground_state": {"method": "r²SCAN+U", "program": "dft", "energy_above_hull_meV_per_atom": 55, "magnetic_order": "ferromagnetic", "kind_of_order_is_decided_in_this_method": false}, "notes_on_the_results": {"notes": ["The highest energy at which Ba 5p holds most of the states is −10.24 eV, and the next band begins 2.10 eV above that.", "The remaining notes are on the crystal's structure and ground state.", "The crystal lies 55 meV per atom above another structure of this formula, one built by analogy with a form of BaNpP₂O₈, in space group C2/c.", "The ground state's moments on plutonium are the spins alone, without the orbital moments that spin–orbit coupling brings. The real moments on plutonium, and their order, may be quite different, or they may vanish.", "The magnetic order is undecided, since the lowest states are too close to rank with confidence.", "The electrons with a U may settle in several states, and this is the lowest that a search found in this cell."]}, "run_times": {"this_property": ["r²SCAN+U single point with density of states, 2 runs (12 atoms, 108 k-points, 1,008-point k-mesh for the density of states, spin-polarised): 32 to 56 s each on 16 vCPUs.", "Of these, the runs added for the analysis of the shells (methods run: r²SCAN+U) used 15 vCPU-minutes.", "Of these, the runs added for the analysis of the band edges (methods run: r²SCAN+U) used 8.5 vCPU-minutes.", "A calculation may also rest on runs that weren't added for it."]}}